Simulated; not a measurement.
{"formula": "C18H28N4O2S2Si", "space_group": "P-1", "property": "Bader charges", "method": {"name": "r²SCAN+rVV10, with Bader's analysis of the density", "program": "our DFT code", "known_error": "In our tests on over 100 crystals, our DFT code's and VASP's mean charges of an element differed by 0.01 e in the median, and by about 0.3 e at most, in perchlorates, where our DFT code's match a calculation with all the electrons."}, "notes": ["Sites are numbered by element in the order of the structure's list, and are given only where an element's atoms differ by 0.05 e or more.", "A Bader charge is not an oxidation state: in a salt it's usually smaller, and in an alloy it also counts how the atoms share the space.", "Our own script averages the atoms' charges, and gives any maximum of the density on a bond between two like atoms of a non-metal or metalloid to those atoms.", "The remaining notes are on the crystal's structure and ground state.", "In a crystal of molecules, the gap in r²SCAN+rVV10 was typically 35 to 45% narrower than by G₀W₀ in our tests."], "values": {"mean_charges_e": {"N": -1.54, "H": 0.04, "Si": 3.3, "C": 0.22, "O": -1.38, "S": 0.28}, "charges_of_unlike_sites_e": {"N1": -1.63, "N2": -1.45, "H1": 0.06, "H2": 0.02, "H3": 0.05, "H4": 0.04, "H5": 0.0, "H6": 0.03, "H7": 0.04, "H8": 0.04, "H9": 0.05, "H10": 0.06, "H11": 0.06, "H12": 0.02, "H13": 0.05, "H14": 0.0, "C1": 0.0, "C2": 0.62, "C3": 0.65, "C4": -0.02, "C5": 0.51, "C6": 0.35, "C7": -0.04, "C8": -0.03, "C9": -0.03}, "mean_basin_volumes_Å3": {"N": 14.1, "H": 6.4, "Si": 2.6, "C": 9.4, "O": 12.8, "S": 33.8}}, "structure": {"cell": {"a": 6.852, "b": 8.578, "c": 9.112, "alpha": 75.25, "beta": 86.02, "gamma": 81.94}, "sites": [["N", "2i", 0.1375, 0.8166, 0.1194], ["N", "2i", 0.1278, 0.9499, 0.8214], ["H", "2i", -0.0135, 0.5872, 0.8401], ["H", "2i", -0.0048, 0.1587, 0.5637], ["H", "2i", 0.1916, 0.655, 0.6385], ["H", "2i", 0.1973, 0.1825, 0.7623], ["H", "2i", 0.1886, 0.0374, 0.4912], ["H", "2i", 0.2164, 0.2375, 0.494], ["H", "2i", 0.3296, 0.4505, 0.0397], ["H", "2i", 0.3153, 0.8295, 0.5889], ["H", "2i", 0.3518, 0.3781, 0.8714], ["H", "2i", 0.3886, 0.6702, 0.7455], ["H", "2i", 0.4834, 0.2664, 0.03], ["H", "2i", 0.476, 0.8552, 0.3448], ["H", "2i", 0.5056, 0.0175, 0.839], ["H", "2i", 0.4806, 0.0658, 0.3209], ["Si", "1a", 0, 0, 0], ["C", "2i", 0.0183, 0.2968, 0.1327], ["C", "2i", 0.1216, 0.8075, 0.7927], ["C", "2i", 0.1772, 0.2465, 0.0493], ["C", "2i", 0.1549, 0.128, 0.5571], ["C", "2i", 0.205, 0.7057, 0.215], ["C", "2i", 0.2354, 0.0764, 0.7167], ["C", "2i", 0.2603, 0.7397, 0.6831], ["C", "2i", 0.3441, 0.3425, 0.9958], ["C", "2i", 0.4591, 0.0387, 0.7228], ["O", "2i", 0.1954, 0.1071, 0.0127], ["S", "2i", 0.2981, 0.5556, 0.3445]], "relaxed_in": "r²SCAN+rVV10", "starting_structure": "a measured one from the Crystallography Open Database"}, "ground_state": {"method": "r²SCAN+rVV10", "program": "our DFT code", "energy_above_hull_meV_per_atom": 172, "magnetic_order": "none"}, "notes_on_the_results": {"notes": ["The basins leave out 2% of the cell, where the density is under 0.001 electrons per bohr³.", "The remaining notes are on the crystal's structure and ground state.", "Its volume ends 6% smaller than in the measured structure from which it began. The calculation leaves out thermal and zero-point expansion."]}, "run_times": {"this_property": ["Our DFT code, r²SCAN+rVV10 single point with Bader charges (55 atoms, 90 k-points): 41 s on 16 vCPUs (AMD EPYC)."]}}